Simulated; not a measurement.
{"subject": "A step of wet etching: the Ga–N bond of Ga(NH₂)₂(NH₃)–NHGa(NH₂)₂(NH₃), attacked in water by HCl, with 3 further water molecules", "context": "The cluster is a free molecule that stands for one site of GaN, with no lattice to hold it. A metal starts with at most four neighbours here, fewer than it has in many solids, and so may react far more easily than its film. Its levels include its uptake of water, which is taken to be fast, so they aren't like for like with a nonmetal's. It can take up only the case's own few waters, which it shares with any second metal, so it may still have too few. The etchant is met in hydrochloric acid and the SC-2 clean. Clusters and etchants are crossed systematically, so this needn't be a workable etch, and one step's rate isn't a film's etch rate.", "cluster_smiles": "[NH2][Ga]([NH2])(<-[NH3])[NH:2][Ga:1]([NH2])([NH2])<-[NH3]", "etchant_smiles": "[ClH:3]", "numbered_atoms": "1 is the centre, 2 leaves it, and 3 or an atom like it attacks. Protons on N, O, S and halogens are free to move, so the names are of the starting forms.", "total_charge": 0, "method": {"search": "A learned potential (OrbMol-v2), with a correction for the solvent that we fitted to DFT, searched at random for the complexes, intermediates and saddles, with protons passing directly or by way of the other molecules. It kept only paths on which the named etchant breaks the named bond, though a water may bind the centre too, and which leave the cluster's other bonds whole. So an attack by another of the molecules, on another bond or on a capping group may be faster. It also left out structures with a further bridge to a metal, which can be much lower. Most of that search ran on a quicker network that we taught to copy the potential, which then refined the lowest. A second search tried more of the waters on each metal, and other ways of sharing them and their protons, at the minima and saddles of the likelier paths, and a third did so again at those that then seemed to decide the barrier. DFT converged those that seemed clearly lower, and ωB97M-V chose among them. B3LYP-D4 binds each of a metal's ligands about 10 kJ/mol more weakly than ωB97M-V. That, and its liking for H₃O⁺, were then allowed for in choosing those forms, the paths and the side wells. All structures are closed shells, so no path by way of radicals, or of the solid's own electrons and holes, was searched.", "structures_and_vibrations": "B3LYP-D4 in PySCF, in a C-PCM continuum of water with SMD's radii (but at least 2 Å for metals), then converged the lowest candidates, followed each saddle downhill to both its ends by relaxations in short steps, and gave the vibrations, by differences of its forces. Its basis is def2-SVP on H to F, and def2-TZVP on heavier atoms without the main groups' f functions, with diffuse functions on N, chalcogens and halogens. Every structure, vibration and energy here is from DFT or beyond. ", "energies": "Final energies are single points by PySCF, in the def2-TZVPD basis with density fitting, in SMD's continuum of water at 25 °C, with SMD18's radii for Br and I and at least 2 Å for each metal. Elements past Kr have def2's scalar-relativistic core potentials, and there is no other relativity, no spin–orbit coupling and no counterpoise correction. The second continuum is C-PCM, with 1.2 times the van der Waals radii (1.32 Å for H, and at least 2.4 Å for metals) and no surface tensions. The values in a vacuum are on the same structures. There most ions with two or more negative charges don't bind their last electrons, which only the basis holds in. CCSD(T) is a composite estimate of its basis limit in a vacuum, with ωB97M-V's solvation energy added: Hartree–Fock in quadruple zeta, MP2's correlation extrapolated from triple and quadruple zeta (both by PySCF), and Psi4's DLPNO-CCSD(T) less its local MP2 in triple zeta, with its normal cut-offs, but for a tight one on pairs and looser ones on triples. The bases are jun-cc-pV(n+d)Z for H, B to F and Al to Cl, cc-pwCVnZ for the d block, and aug-cc-pwCVnZ less its highest diffuse shell for the heavier p block, with core potentials from Cu on. The d block's outer cores and the heavier p block's d shells are correlated, and other cores are frozen. On 14 small reactions of ours, the local approximation was 0.014 eV (0.6% of their mean size) from canonical CCSD(T) on average, and at most 0.04 eV (3%), and bound every complex a little too weakly.", "charges_and_bond_orders": "Charges, Wiberg's bond orders (both in intrinsic atomic orbitals) and frontier levels are ωB97M-V's in SMD. Atoms are numbered by their lines in that point's own structure, and angles are in degrees.", "free_energies": "A free energy adds to each method's energy the zero-point and thermal terms of a rigid rotor and harmonic oscillator, with Grimme's free-rotor entropy for soft modes, at 1 mol/L. Each state is the lowest arrangement that was found for it, with no symmetry number or entropy of conformers, so values are for one bond. Changes of conformer and of hydrogen bonds, the moves of protons away from an intermediate's centre or within the reactants' and products' complexes, and a metal's uptake of water are all taken to be fast.", "barriers_and_rates": "The barrier is the largest rise in free energy along the path, from the separate reactants, their complex, or any intermediate that is reached before that rise's top. B3LYP-D4, with estimated thermal terms, judges which minima off the path are so reached. But where such a minimum seemed deep enough to raise the barrier, and its way in lay within about 30 kJ/mol of that top, ωB97M-V at 25 °C settles it for all methods. Every method's barrier is along the path that is lowest by ωB97M-V, which needn't be its own lowest. Rates are Eyring's, with no tunnelling or recrossing. The continuum is that of pure water at 25 °C at every temperature, which is a rough stand-in for a hot or concentrated bath, and its own entropy is counted in the energy. Bringing molecules together costs a gas's entropy here, so a barrier from the separate reactants probably grows too fast with temperature, by roughly 15 kJ/mol in 100 K, and these rates give no reliable activation energy."}, "known_errors": "These calculations missed their check against measurements, in every method. On 31 measured rates of molecules in water, ωB97M-V's barriers are 13 kJ/mol (17%) off on average, which is over a hundredfold in rate. It orders 49 of 53 clearly different pairs of molecules' rates rightly, but its differences are about as far off as the measured ones are large. Against 19 etch rates of Si, Ge and their compounds, each taken as one site's barrier, it's 27 kJ/mol (30%) off, and orders only 16 of 21 clear pairs rightly, so it doesn't predict selectivities. Its 22 activation energies are 30 kJ/mol (51%) too low on average. No molecule tested an oxidation, fluoride's attack on Si, or any bond of Si or Ge but Si–O, and nothing tested HfO₂, ZrO₂, a low-k film or any III–V compound but AlN. For metals, ωB97M-V's barriers are 15 kJ/mol (29%) too low on average for eight exchanges on dissolved Al and Ga. Against nine etch rates of metals' oxides they are 44 (54%) too low, and order only 8 of 14 clear pairs rightly. In our own tests, three new searches in place of the one, with an earlier and less thorough way of following them up, moved 102 barriers by 4 kJ/mol (6%) on average, 13 of them by over 10, and by at most 26. Converging and vibrating the structures again in a triple-zeta basis on every atom moved 21 smaller cases' barriers by 1.2 kJ/mol (1.4%) on average, and by at most 4. The forces leave out the grid's response. Adding it, on a finer grid, moved 34 structures' free energies by 0.3 kJ/mol on average (0.4% of a typical barrier), and by at most 3.", "separate_reactants": {"about": "The zero of every level is the cluster alone at 1 mol/L, and the etchant together with its waters at 1 mol/L, each in the continuum. That leaves out the coming together of Cl⁻ and H₃O⁺ from a dilute bath, whose free energy is +22 kJ/mol by ωB97M-V at 1 mol/L, from three waters round each. The cluster's form has NH₂(Ga) and NH₂(Ga)(Ga) in place of the named form's NH(Ga)(Ga) and NH₃(Ga), since none was found that is clearly lower by ωB97M-V. Its metal has taken up no more water there, so the other levels include any that it then binds.", "cluster": {"centre": "Ga6", "centre's_charge": 1.19, "centre's_neighbours": [{"atoms": "Ga6–N5", "group": "NH₂(Ga), which leaves", "length_ang": 2.028, "bond_order": 0.47, "charge": -0.95, "hydrogen_bonds_accepted": 0}, {"atoms": "Ga6–N7", "group": "NH₂", "length_ang": 1.913, "bond_order": 0.76, "charge": -1.05, "hydrogen_bonds_accepted": 0, "angle_from_the_leaving_atom": 103}, {"atoms": "Ga6–N8", "group": "NH₂", "length_ang": 1.934, "bond_order": 0.66, "charge": -1.02, "hydrogen_bonds_accepted": 1, "angle_from_the_leaving_atom": 101}, {"atoms": "Ga6–N9", "group": "NH₂", "length_ang": 1.904, "bond_order": 0.76, "charge": -1.05, "hydrogen_bonds_accepted": 0, "angle_from_the_leaving_atom": 113}], "highest_filled_eV": -8.627, "lowest_empty_eV": 0.492}, "etchant_with_its_waters": {"molecules": "Cl⁻ + H₃O⁺ + 2 H₂O", "highest_filled_eV": -9.665}}, "lowest_path_found": [{"point": "the reactants' complex", "molecules": "Ga₂H₂₂N₇O₃⁺ + Cl⁻", "free_energy_at_25_C_kJ_per_mol": {"ωB97M-V": -226.8, "PBE0-D3(BJ)": -209.5, "r²SCAN-D4": -227.2, "LC-ωPBE-D3(BJ)": -220.4, "ωB97M-V in C-PCM": -216.3}, "energy_without_thermal_terms_by_ωB97M-V_kJ_per_mol": -314.9, "centre": "Ga6", "centre's_charge": 1.21, "centre's_neighbours": [{"atoms": "Ga6–N5", "group": "NH₂(Ga), which leaves", "length_ang": 1.981, "bond_order": 0.54, "charge": -0.93, "hydrogen_bonds_accepted": 0}, {"atoms": "Ga6–N7", "group": "NH₂", "length_ang": 1.915, "bond_order": 0.7, "charge": -1.03, "hydrogen_bonds_accepted": 1, "angle_from_the_leaving_atom": 117}, {"atoms": "Ga6–N8", "group": "NH₃", "length_ang": 2.177, "bond_order": 0.36, "charge": -0.77, "hydrogen_bonds_accepted": 0, "angle_from_the_leaving_atom": 90}, {"atoms": "Ga6–N9", "group": "NH₃", "length_ang": 2.169, "bond_order": 0.37, "charge": -0.79, "hydrogen_bonds_accepted": 0, "angle_from_the_leaving_atom": 87}, {"atoms": "Ga6–O11", "group": "OH", "length_ang": 1.899, "bond_order": 0.64, "charge": -0.96, "hydrogen_bonds_accepted": 0, "angle_from_the_leaving_atom": 117}]}, {"point": "saddle 1", "what": "Between the two ends of its descents, Ga6–N5 breaks.", "unstable_mode_per_cm": "94i", "that_mode_mostly_changes": ["N5–Ga6"], "free_energy_at_25_C_kJ_per_mol": {"ωB97M-V": -141.9, "PBE0-D3(BJ)": -117.8, "r²SCAN-D4": -139.0, "LC-ωPBE-D3(BJ)": -130.0, "ωB97M-V in C-PCM": -131.2}, "energy_without_thermal_terms_by_ωB97M-V_kJ_per_mol": -218.1, "centre": "Ga6", "centre's_charge": 1.23, "centre's_neighbours": [{"atoms": "Ga6–N5", "group": "NH₂(Ga), which leaves", "length_ang": 3.008, "bond_order": 0.11, "charge": -1.0, "hydrogen_bonds_accepted": 0}, {"atoms": "Ga6–N7", "group": "NH₂", "length_ang": 1.889, "bond_order": 0.74, "charge": -1.0, "hydrogen_bonds_accepted": 1, "angle_from_the_leaving_atom": 78}, {"atoms": "Ga6–N8", "group": "NH₃", "length_ang": 1.982, "bond_order": 0.5, "charge": -0.78, "hydrogen_bonds_accepted": 0, "angle_from_the_leaving_atom": 70}, {"atoms": "Ga6–N9", "group": "NH₃", "length_ang": 2.029, "bond_order": 0.45, "charge": -0.77, "hydrogen_bonds_accepted": 0, "angle_from_the_leaving_atom": 73}, {"atoms": "Ga6–O11", "group": "OH", "length_ang": 1.886, "bond_order": 0.64, "charge": -0.97, "hydrogen_bonds_accepted": 0, "angle_from_the_leaving_atom": 167}], "other_imaginary_modes_counted_as_real_per_cm": ["24i"]}, {"point": "the products' complex", "molecules": "GaH₁₄N₄O₂⁺ + GaH₈N₃OCl⁻", "free_energy_at_25_C_kJ_per_mol": {"ωB97M-V": -172.6, "PBE0-D3(BJ)": -153.9, "r²SCAN-D4": -174.7, "LC-ωPBE-D3(BJ)": -163.1, "ωB97M-V in C-PCM": -156.3}, "energy_without_thermal_terms_by_ωB97M-V_kJ_per_mol": -246.7, "centre": "Ga6", "centre's_charge": 1.06, "centre's_neighbours": [{"atoms": "Ga6–N5", "group": "NH₃(Ga), which leaves", "length_ang": 3.68, "bond_order": 0, "charge": -0.78, "hydrogen_bonds_accepted": 0}, {"atoms": "Ga6–N7", "group": "NH₃", "length_ang": 2.351, "bond_order": 0.28, "charge": -0.78, "hydrogen_bonds_accepted": 0}, {"atoms": "Ga6–N8", "group": "NH₂", "length_ang": 1.921, "bond_order": 0.68, "charge": -1.01, "hydrogen_bonds_accepted": 1}, {"atoms": "Ga6–N9", "group": "NH₂", "length_ang": 1.917, "bond_order": 0.69, "charge": -1.01, "hydrogen_bonds_accepted": 1}, {"atoms": "Ga6–Cl10", "group": "Cl", "length_ang": 2.359, "bond_order": 0.66, "charge": -0.55, "hydrogen_bonds_accepted": 0}, {"atoms": "Ga6–O11", "group": "OH", "length_ang": 1.974, "bond_order": 0.51, "charge": -0.96, "hydrogen_bonds_accepted": 1}]}], "net_reaction": {"about": "That bond's reaction with the neutral reagent, between separate molecules in the continuum with no explicit water, each at 1 mol/L but for water, which is pure. The form of [NH2][Ga]([NH2])(<-[NH3])[NH][Ga]([NH2])([NH2])<-[NH3] that is used has NH₂(Ga) and NH₂(Ga)(Ga) in place of the named form's NH(Ga)(Ga) and NH₃(Ga), since none was found that is clearly lower by ωB97M-V. Against eight measured equilibria, ωB97M-V's net reactions are 28 kJ/mol (109%) too favourable for the four in which HF replaces a borate's OH, and 6 (47%) off on average for the rest.", "smiles": "Cl + [NH2][Ga]([NH2])(<-[NH3])[NH][Ga]([NH2])([NH2])<-[NH3] >> [NH2][Ga]([NH2])(<-[NH3])[Cl] + [NH2][Ga]([NH2])([NH2])<-[NH3]", "free_energy_at_25_C_kJ_per_mol": {"ωB97M-V": -101.1, "PBE0-D3(BJ)": -97.5, "r²SCAN-D4": -99.0, "LC-ωPBE-D3(BJ)": -94.8, "CCSD(T)": -99.5, "ωB97M-V in C-PCM": -101.6}, "energy_without_thermal_terms_by_ωB97M-V_kJ_per_mol": -90.6}, "other_saddles_or_held_points": {"about": "These are the structures' own B3LYP-D4 energies, with no thermal terms, above the reactants' complex. None is on the paths above.", "list": [{"between": ["the reactants' complex", "an intermediate with the bond whole, and a new group other than water on the metal"], "is_a_saddle": true, "energy_kJ_per_mol": 52.5, "changing_bonds_ang": ["Ga–Cl 2.87"]}, {"between": ["the reactants' complex", "an intermediate with the bond whole, and a new group other than water on the metal"], "is_a_saddle": true, "energy_kJ_per_mol": 98.9, "changing_bonds_ang": ["Ga–Cl 3.41"]}, {"between": ["an intermediate with the bond whole, and a new group other than water on the metal", "an intermediate with the bond whole, and a new group other than water on the metal"], "is_a_saddle": true, "energy_kJ_per_mol": 100.8, "changing_bonds_ang": ["N–H 1.25", "N–H 1.37"]}, {"between": ["the products' complex", "an intermediate with the bond whole, and a new group other than water on the metal"], "is_a_saddle": true, "energy_kJ_per_mol": 108.9, "changing_bonds_ang": ["N–Ga 2.96"]}, {"between": ["the reactants' complex", "a side reaction's product"], "is_a_saddle": true, "energy_kJ_per_mol": 118.8, "changing_bonds_ang": ["N–Ga 3.20"]}, {"between": ["the products' complex", "an intermediate with the bond whole, and a new group other than water on the metal"], "is_a_saddle": true, "energy_kJ_per_mol": 131.8, "changing_bonds_ang": ["N–Ga 3.25"]}]}, "starts_in_the_search": 10962, "series": ["M(NH₂)₂(NH₃)–NHM(NH₂)₂(NH₃), in which what changes is the element M", "Ga(NH₂)₂(NH₃)–NHGa(NH₂)₂(NH₃) with each etchant"], "structures_ang": {"the separate cluster": ["N -0.161 -0.317 2.131", "Ga 1.356 0.377 0.970", "N 2.250 1.634 2.063", "N 2.482 -0.976 0.293", "N 0.289 1.063 -0.552", "Ga -1.104 -0.183 -1.338", "N -1.693 0.752 -2.899", "N -2.256 -0.452 0.192", "N -0.388 -1.879 -1.825", "H -0.402 0.331 2.886", "H 0.068 -1.213 2.569", "H 3.050 2.081 1.611", "H 1.652 2.385 2.413", "H 3.032 -1.467 1.000", "H -2.838 -1.287 0.097", "H 2.002 -1.683 -0.264", "H 0.930 1.347 -1.298", "H -2.052 1.689 -2.703", "H -2.434 0.265 -3.408", "H -2.904 0.325 0.345", "H -1.021 -0.449 1.523", "H -0.051 -2.433 -1.036", "H 0.375 -1.839 -2.503", "H -0.183 1.927 -0.266"], "the reactants' complex": ["N -1.790 -0.260 -0.052", "Ga -0.084 -1.498 0.090", "N -0.297 -1.956 -2.014", "N -1.497 -3.152 0.408", "N 1.144 0.113 -0.433", "Ga 0.859 1.928 0.308", "N -0.851 2.304 1.082", "N 0.186 2.631 -1.639", "N 1.609 1.170 2.197", "Cl -1.974 0.638 -3.283", "O 2.290 3.165 0.128", "O -0.036 -1.147 2.022", "O 1.381 -2.799 0.100", "H -2.624 -0.679 0.365", "H -2.024 -0.010 -1.023", "H -0.768 -1.203 -2.538", "H -0.816 -2.818 -2.197", "H -2.330 -3.132 -0.185", "H -1.035 -4.050 0.246", "H 1.073 0.291 2.335", "H 1.181 0.167 -1.453", "H -1.605 0.637 0.447", "H -1.823 -3.156 1.377", "H 0.971 2.706 -2.289", "H -0.222 3.566 -1.571", "H 1.447 1.784 2.998", "H 2.604 0.936 2.194", "H 0.289 -1.932 2.482", "H -0.518 2.027 -2.094", "H 2.853 3.155 0.914", "H -0.843 2.457 2.091", "H 2.081 -0.199 -0.164", "H 0.629 -2.083 -2.429", "H -1.345 3.093 0.664", "H 1.886 -2.694 0.918"], "saddle 1": ["N -1.613 -0.693 1.099", "Ga -0.064 -1.564 -0.086", "N -1.689 -2.668 -1.195", "N -0.313 -3.363 1.229", "N -0.142 -0.054 -1.359", "Ga 0.618 2.520 0.001", "N -1.077 2.152 0.750", "N 2.184 1.306 -0.046", "N 0.372 2.937 -1.968", "Cl 1.431 2.105 3.094", "O 1.374 4.163 0.532", "O 1.282 -0.931 1.229", "O 1.294 -2.571 -1.084", "H -1.580 -0.955 2.086", "H -2.559 -0.895 0.771", "H -2.436 -3.056 -0.614", "H -1.281 -3.449 -1.714", "H -0.157 -4.237 0.723", "H 0.376 -3.328 1.983", "H 0.928 -0.361 1.929", "H -1.118 0.187 -1.552", "H -1.466 0.343 1.034", "H -1.233 -3.435 1.670", "H 2.466 1.097 -1.006", "H 1.923 0.394 0.420", "H 1.215 3.312 -2.412", "H -0.389 3.599 -2.148", "H 0.137 2.047 -2.421", "H 2.983 1.711 0.447", "H 1.586 4.041 1.474", "H -1.181 2.661 1.630", "H 0.233 -0.359 -2.261", "H -2.135 -2.059 -1.885", "H -1.822 2.478 0.129", "H 1.854 -3.076 -0.479"], "the products' complex": ["N 1.782 0.788 -0.676", "Ga 0.875 1.581 1.063", "N 0.992 -0.367 1.911", "N 0.672 3.487 0.026", "N -1.015 1.126 0.231", "Ga -0.662 -2.362 -0.887", "N -2.593 -1.949 -2.164", "N -1.712 -1.698 0.577", "N 0.268 -1.264 -2.154", "Cl -1.037 -4.621 -1.454", "O 0.989 -2.702 0.138", "O -0.070 2.295 2.617", "O 2.675 2.053 1.666", "H 2.624 0.273 -0.407", "H 1.180 0.124 -1.218", "H 1.014 -1.175 1.257", "H 0.200 -0.516 2.539", "H 0.504 3.418 -0.981", "H -0.101 4.029 0.420", "H 0.531 2.347 3.373", "H -1.725 1.740 0.636", "H -3.405 -2.442 -1.788", "H -2.838 -0.957 -2.205", "H -2.711 -1.892 0.501", "H 2.092 1.516 -1.323", "H -1.315 0.136 0.407", "H 1.138 -1.705 -2.460", "H -0.258 -1.049 -3.001", "H -1.408 -2.063 1.481", "H 0.858 -3.448 0.740", "H -2.476 -2.269 -3.128", "H -1.044 1.268 -0.781", "H 1.834 -0.420 2.488", "H 1.520 4.046 0.148", "H 2.622 2.669 2.410"]}, "run_times": ["search by a learned potential (OrbMol-v2) plus a model of solvation (35 atoms): 866 s on 32 vCPUs (AMD EPYC).", "convergence of saddles, with the descents to their ends, by B3LYP-D4 in C-PCM water, in PySCF, 12 runs (35 atoms): 272 to 5,677 s each on 16 vCPUs (AMD EPYC, Intel Xeon).", "relaxation of the lowest candidates by B3LYP-D4 in C-PCM water, in PySCF, 4 runs (35 atoms): 658 to 1,191 s each on 16 vCPUs (AMD EPYC, Intel Xeon).", "search by a learned potential (OrbMol-v2) plus a model of solvation, 10 runs (11 to 35 atoms): 31 to 2,286 s each on 16 vCPUs (AMD EPYC, Intel Xeon).", "vibrations by B3LYP-D4 in C-PCM water, in PySCF, 4 runs (35 atoms): 1,212 to 1,754 s each on 32 vCPUs (AMD EPYC, Intel Xeon).", "def2-TZVPD single points in PySCF, in four functionals in SMD water, and in ωB97M-V also in C-PCM and a vacuum, 8 runs (35 atoms): 1,052 to 1,357 s each on 8 vCPUs (AMD EPYC, Intel Xeon).", "relaxation of the lowest candidates by B3LYP-D4 in C-PCM water, in PySCF, 2 runs (24 atoms): 410 to 470 s each on 8 vCPUs (AMD EPYC, Intel Xeon).", "vibrations by B3LYP-D4 in C-PCM water, in PySCF, 2 runs (24 atoms): 735 to 907 s each on 16 vCPUs (AMD EPYC).", "def2-TZVPD single points in PySCF, in four functionals in SMD water, and in ωB97M-V also in C-PCM and a vacuum, 6 runs (2 to 24 atoms): 9 to 641 s each on 4 vCPUs (AMD EPYC, Intel Xeon).", "relaxation of the lowest candidates by B3LYP-D4 in C-PCM water, in PySCF, 4 runs (2 to 14 atoms): 16 to 324 s each on 4 vCPUs (AMD EPYC).", "vibrations by B3LYP-D4 in C-PCM water, in PySCF, 4 runs (2 to 14 atoms): 7 to 342 s each on 4 vCPUs (AMD EPYC).", "search by a learned potential (OrbMol-v2) plus a model of solvation (2 atoms): 9 s on 4 vCPUs (AMD EPYC)."]}